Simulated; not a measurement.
{"formula": "Al2W3O12", "space_group": "Pbcn", "property": "the optical frequencies, with the atoms that move in each", "method": {"name": "lattice dynamics at Γ, starting from the crystal as relaxed in r²SCAN+D4", "program": "our DFT code", "run_in": "r²SCAN+D4", "as_run": ["Our DFT code calculated the vibrations at Γ from displacements in r²SCAN+D4, for the relaxed crystal."], "in_general": "The harmonic frequencies at the zone centre of the primitive cell are calculated in the ground state's own method and magnetic order, for a metal or an insulator. They leave out the longitudinal shift, anharmonicity and the rest of the zone, so they can't show that a crystal is stable. Against 15 or more crystals' measurements, r²SCAN's and HSE06's highest frequency was typically 2 or 3% off, more if soft. Our DFT code gives the force constants, or VASP the forces on displaced atoms, from which our own scripts take them. The scripts impose the crystal's symmetry and the acoustic sum rule, and find the modes."}, "notes": ["Our DFT code calculated the vibrations at Γ from displacements in r²SCAN+D4, for the relaxed crystal."], "caution": "Some of these results are doubtful; see the notes after them.", "structure": {"cell": {"a": 12.521, "b": 9.05, "c": 9.125}, "sites": [["Al", "8d", 0.1201, 0.2503, 0.0354], ["W", "4c", 0, 0.5229, 0.25], ["W", "8d", 0.1451, 0.1006, 0.3784], ["O", "8d", 0.0198, 0.1789, 0.4228], ["O", "8d", 0.0619, 0.3666, 0.8851], ["O", "8d", 0.0983, 0.4083, 0.1688], ["O", "8d", 0.1398, 0.0931, 0.9046], ["O", "8d", 0.1734, 0.1345, 0.191], ["O", "8d", 0.2438, 0.1797, 0.4926]], "relaxed_in": "r²SCAN+D4", "starting_structure": "a calculated one from the Materials Project"}, "values": {"lowest_optical_vibration_at_Γ_in_cm⁻¹": 16, "highest_vibration_at_Γ_without_the_longitudinal_shift_in_cm⁻¹": 1062}, "notes_on_the_results": {"notes": ["Optical vibrations at Γ in cm⁻¹, each with the element that has the largest share of its kinetic energy: 16 (85% O), 52 (51% O), 58 (62% W), 58 (62% W), 63 (62% W), 68 (63% W), 69 (63% W), 71 (59% W), 73 (62% W), 75 (63% W), 75 (57% W), 79 (71% W), 91 (61% O), 92 (62% W), 93 (64% O), 95 (88% O), 96 (62% O), 97 (51% W), 99 (64% W), 102 (50% O), 106 (66% W), 109 (64% W), 110 (73% W), 111 (75% O), 116 (56% W), 117 (58% W), 119 (74% W), 120 (75% W), 125 (72% W), 126 (59% W), 130 (65% W), 130 (51% W), 131 (79% W), 132 (61% W), 134 (74% W), 135 (74% W), 138 (52% O), 153 (71% O), 155 (91% O), 158 (53% O), 159 (57% O), 161 (49% W), 165 (66% W), 166 (74% O), 171 (85% O), 172 (55% W), 185 (77% O), 194 (82% O), 200 (76% O), 200 (87% O), 203 (76% O), 206 (81% O), 210 (85% O), 212 (76% O), 216 (76% O), 220 (90% O), 222 (83% O), 225 (93% O), 236 (82% O), 240 (83% O), 241 (82% O), 242 (87% O), 247 (90% O), 247 (93% O), 247 (86% O), 270 (81% O), 272 (85% O), 272 (97% O), 275 (95% O), 276 (75% O), 279 (79% O), 279 (84% O), 281 (89% O), 283 (78% O), 286 (91% O), 286 (68% O), 291 (87% O), 294 (76% O), 294 (79% O), 296 (95% O), 298 (78% O), 300 (79% O), 301 (90% O), 301 (79% O), 302 (89% O), 303 (89% O), 305 (91% O), 310 (83% O), 312 (92% O), 315 (84% O), 321 (88% O), 322 (82% O), 322 (83% O), 330 (93% O), 335 (90% O), 336 (77% O), 339 (87% O), 341 (89% O), 343 (86% O), 345 (85% O), 348 (92% O), 351 (91% O), 352 (76% O), 352 (82% O), 355 (89% O), 356 (84% O), 357 (81% O), 362 (70% O), 367 (97% O), 369 (78% O), 370 (90% O), 372 (89% O), 373 (65% O), 378 (96% O), 379 (77% O), 381 (90% O), 386 (95% O), 392 (89% O), 392 (83% O), 393 (77% O), 395 (94% O), 396 (89% O), 396 (83% O), 396 (90% O), 397 (75% O), 399 (89% O), 402 (95% O), 407 (84% O), 409 (75% O), 433 (74% Al), 434 (65% Al), 441 (59% Al), 441 (70% Al), 442 (74% Al), 443 (67% Al), 446 (64% Al), 450 (65% Al), 451 (53% Al), 451 (64% Al), 453 (56% Al), 455 (65% Al), 458 (51% Al), 459 (56% Al), 463 (57% Al), 475 (67% Al), 476 (53% Al), 480 (70% Al), 480 (65% Al), 486 (69% Al), 488 (51% Al), 504 (67% Al), 519 (69% Al), 521 (69% Al), 846 (89% O), 846 (90% O), 847 (90% O), 850 (90% O), 850 (90% O), 855 (89% O), 857 (89% O), 858 (89% O), 859 (90% O), 861 (90% O), 873 (90% O), 891 (90% O), 894 (90% O), 895 (91% O), 899 (91% O), 900 (90% O), 903 (91% O), 905 (91% O), 906 (91% O), 906 (91% O), 908 (91% O), 910 (91% O), 911 (90% O), 913 (91% O), 914 (90% O), 923 (91% O), 926 (91% O), 926 (91% O), 928 (91% O), 997 (94% O), 1002 (92% O), 1005 (96% O), 1016 (96% O), 1025 (95% O), 1036 (98% O), 1038 (95% O), 1038 (96% O), 1041 (98% O), 1043 (98% O), 1044 (95% O), 1045 (92% O), 1046 (97% O), 1048 (97% O), 1056 (96% O), 1056 (97% O), 1059 (98% O), 1062 (95% O), 1062 (100% O). In a polar crystal these are the transverse frequencies.", "The lowest frequency is too near zero to tell whether the crystal would distort, since for such a vibration a real one under 20 cm⁻¹ can't be told from an imaginary one.", "Each element's frequency in cm⁻¹, if one of its atoms moved in every primitive cell, all in step, with the other atoms held, as a root mean square over sites and directions: Al 424, W 322 and O 586. The root mean square of all the frequencies at Γ, with the three acoustic ones as zero, is 531 cm⁻¹."], "on_the_method": {"caveats": ["The lowest frequency is too near zero to tell whether the crystal would distort, since for such a vibration a real one under 20 cm⁻¹ can't be told from an imaginary one."]}}, "run_times": {"this_calculation": ["Our DFT code, r²SCAN+D4 finite-difference Γ-point phonons with their ground state (68 atoms, 8 k-points): 8.6 min on 16 vCPUs (AMD EPYC)."]}}